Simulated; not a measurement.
{"formula": "GaS", "space_group": "P6_3/mmc", "property": "point defect", "of": {"defect": "S vacancy"}, "method": {"name": "DD-RSH-CAM supercell at one k-point, with the atoms held where r²SCAN+rVV10 left them after a search in PBEsol, and corrected for its size", "program": "VASP 6.6.1, with our DFT code for the band gap and the permittivities, and pydefect 0.10.1 for the correction", "known_error": "Seven anion vacancies' levels were 0.2 eV from measured ones on average."}, "notes": ["Charges from +2 to −2 were calculated, in a supercell of 56 atoms whose images lie 9.5 Å apart. There, at one mean-value k-point, away from Γ, VASP relaxed 15 defect structures with PBEsol, and then, with r²SCAN+rVV10, the best at each charge that the defect held. A relaxation stops, often at its first step in the second functional, once it is predicted to gain under 4 meV more in the first or 8 meV in the second, and that gain is counted. One that runs out of steps may have up to 50 meV left. The size correction (after Kumagai and Oba) uses a static permittivity of 5.3 to 9.4 by axis.", "The remaining notes are on the crystal's structure and ground state.", "The gap in r²SCAN+rVV10 is typically 20 to 30% too narrow, by our tests."], "caution": "Some of these results are doubtful; see the notes after them.", "values": {"host_band_gap_eV": 2.69, "stable_charges": [0, -1, -2], "further_charges_may_be_stable": true, "transition_levels": [{"charges": "0/-1", "above_valence_band_eV": 2.08, "below_conduction_band_eV": 0.61}, {"charges": "-1/-2", "above_valence_band_eV": 2.6, "below_conduction_band_eV": 0.09}]}, "structure": {"cell": {"a": 3.579, "c": 15.566}, "sites": [["Ga", "4f", "1/3", "2/3", 0.1717], ["S", "4f", "1/3", "2/3", 0.6029]], "relaxed_in": "r²SCAN+rVV10", "starting_structure": "a measured one from the Crystallography Open Database"}, "ground_state": {"method": "r²SCAN+rVV10", "program": "our DFT code", "energy_above_hull_meV_per_atom": 0, "magnetic_order": "none"}, "notes_on_the_results": {"notes": ["VASP then ran DD-RSH-CAM on five of the defect's structures and on the perfect cell, with the atoms held. Those are the states that were stable in r²SCAN or might become so, and the hybrid hasn't tested any other charge. The valence-band top is the perfect cell's highest level, moved by r²SCAN's step from its k-point to the true top, and the gap of 2.7 eV is DD-RSH-CAM's by our DFT code. DD-RSH-CAM's share of exact exchange falls from 100% at short range to 17% at long range, which is the inverse of the crystal's electronic permittivity, and is half way between at 0.4 Å.", "A charge of +1 isn't counted, since its last carriers may belong to the host, and stay near the defect only in so small a cell. But it may be a real state of the defect.", "As the Fermi level rises through the gap, the defect's charge seems to go from +1 to 0, then −1, then −2. (+1/0) isn't settled, and came out 0.27 eV above the valence-band top and 2.42 eV below the conduction-band bottom. (0/−1) lies 2.08 eV above the valence-band top and 0.61 eV below the conduction-band bottom. (−1/−2) lies 2.60 eV above the valence-band top and 0.09 eV below the conduction-band bottom.", "Counting from the valence-band top, the study from r²SCAN+rVV10's energies, in HSE06's gap of 2.3 eV, has (0/−1) at 1.69 eV; (−1/−2) at 2.15 eV. That puts (0/−1) 0.64 eV and (−1/−2) 0.18 eV below HSE06's conduction-band bottom.", "At a charge of 0, its 3 nearest Ga (at first 2.33 Å away) move about 0.25 Å inwards. At a charge of −1, with one unpaired electron and 41% of the atoms' spin on two Ga, its 3 nearest Ga (at first 2.33 Å away) move by 0.2 to 0.5 Å inwards. At a charge of +1, with one unpaired electron and 58% of the atoms' spin on six Ga, its 3 nearest Ga (at first 2.33 Å away) move by under 0.05 Å on average. At a charge of −2, its 3 nearest Ga (at first 2.33 Å away) move by 0.2 to 0.7 Å inwards.", "That near the conduction-band bottom, and at so high a charge, (−1/−2) may not lie in the gap at all, given the error of the correction for the cell's size."]}, "run_times": {"this_property": ["Our DFT code, r²SCAN DFPT permittivity and Born charges with their ground state (8 atoms, 128 k-points, further k-points of its own for the field's response): 23 s on 16 vCPUs (AMD EPYC).", "Our DFT code, RPA@r²SCAN dielectric matrix at one q-point with its ground state (8 atoms, 9 k-points, 721 empty bands, 150 eV screening cutoff): 17 s on 16 vCPUs (AMD EPYC).", "Our DFT code, DD-RSH-CAM single point (8 atoms, 98 k-points): 24 s on 16 vCPUs (AMD EPYC).", "Our DFT code, DD-RSH-CAM's screened stand-in single point with band energies (8 atoms, 98 k-points, bands at 2 k-points): 44 s on 16 vCPUs (AMD EPYC).", "Our DFT code, r²SCAN single point, 2 runs (8 atoms): 5 s (98 k-points) and 7 s (363 k-points) on 4 vCPUs (AMD EPYC).", "Our DFT code, r²SCAN single point with band energies, 3 runs (8 atoms): from 6 s (98 k-points, bands at 8 k-points) to 8 s (98 k-points, bands at 53 k-points) on 4 vCPUs (AMD EPYC), summing to 21 s.", "Our DFT code, HSE06 single point with band energies (8 atoms, 98 k-points, bands at 2 k-points): 27 s on 16 vCPUs (AMD EPYC).", "Our DFT code, r²SCAN DFPT Γ-point phonons, permittivity and Born charges with their ground state (8 atoms, 128 k-points, further k-points of its own for the field's response): 23 s on 16 vCPUs (AMD EPYC).", "pydefect, finite-size charge corrections, 20 runs: 2 to 3 s each on 4 vCPUs (AMD EPYC), summing to 56 s.", "Its runs, timed or not, include those on the perfect crystal, and the semilocal search for the defect's structures."]}}